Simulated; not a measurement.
{"title": "The residual resistivity of Al (fcc) with Ge on sites of Al, 25.0 for each 100 of all its sites", "composition, at.%": {"Al": 75.0, "Ge": 25.0}, "the perfect crystal": "Al (fcc), Fm-3m (225)", "series": ["The residual resistivity of Al (fcc) with Ge on sites of Al", "The residual resistivity of Al (fcc) with defects, about 25 for each 100 of all the crystal's sites", "The residual resistivity of metals with Ge on sites of the host, about 25 for each 100 of all the crystal's sites"], "method": "The Kubo–Greenwood formula, summed by our own script on the levels and velocities of plane-wave PAW DFT in VASP 6.6.1, in r²SCAN, PBEsol and LDA, all on structures that PBEsol relaxed at 400 eV on 2×2×2 k-points. Each method has one self-consistent run on each cell, on 8 other inequivalent k-points, at 400 eV, with a Gaussian smearing of 0.1 eV and the PBE PAW datasets Al and Ge. The runs have no spin, and no moments were tried. A periodic cell conducts perfectly by itself, so each one's conductivity, as a mean over directions, was summed with an added scattering rate η of 0.1 to 0.5 eV (a Lorentzian's half width), and fitted to 1/(ρ + aη) + cη. The result is the cells' mean ρ, and the extrapolation is our own. The atoms are at rest, so it leaves out phonons, as well as grain boundaries, surfaces, spin–orbit coupling and localisation beyond the cell.", "structures found by": "Three supercells of different shapes each had 208 Al sites. In each, 52 random Al atoms were replaced by Ge. Each cell was shaken and relaxed on the learned potential PET-MAD, and PBEsol then relaxed its atoms and its cell. The disorder is frozen in, and wasn't annealed. We didn't calculate whether the crystal would hold so much, or would hold it in this form, so a real film may instead have other defects, clusters or a second phase.", "our tests": "We compared about 680 of our results with about 3 defects for each 100 sites, in PBEsol, with the dilute limit by another method and program, which they needn't match exactly. In hosts with ample carriers, about 530 defects with no spin gave a median of 0.99 times that limit, with four fifths between 0.78 and 1.22 times, and all between 0.3 and 2.5. Another 70 weak scatterers, whose limit is under 5 µΩ·cm, gave 0.8 to 2.3 times, and 34 that were run with spin 0.2 to 1.9. In semimetals and other hosts with few carriers, 46 gave 0.1 to 3.3 times. That leaves out the cases that we call unresolved and ten whose guests lay in another place, and no larger amount was compared. The functionals share these errors, so their spread is no bound on them.", "lab check": "This method narrowly passed its lab check on crystals. r²SCAN (or PBEsol, for three with moments) was off by a factor of 1.32 on average, where our limit for passing is 1.35, against the measured residual resistivities of 21 crystals with 2 to 26% of vacancies or solutes. It gave 0.6 to 1.3 times the measured value, but 3.5 times for one nitride whose perfect crystal is unstable. It put in the right order all ten pairs that differ only in amount, and whose measured values differ by over 20%. None had interstitials or exchanged atoms, and none was of NiAl, TiN, Ru, Mo, Rh or Ir.", "results": {"r²SCAN": {"the residual resistivity, in µΩ·cm": 12.3, "the same from each cell alone, µΩ·cm": [12.3, 12.6, 11.9], "the same from η of 0.2 to 0.6 eV, µΩ·cm": 12.6, "the same for the perfect crystal, which should give zero, µΩ·cm": 0.0, "states at the Fermi level, per eV and atom": 0.39, "the perfect crystal's states there": 0.41}, "PBEsol": {"the residual resistivity, in µΩ·cm": 11.2, "the same from each cell alone, µΩ·cm": [11.4, 11.5, 10.9], "the same from η of 0.2 to 0.6 eV, µΩ·cm": 11.6, "the same for the perfect crystal, which should give zero, µΩ·cm": 0.1, "states at the Fermi level, per eV and atom": 0.41, "the perfect crystal's states there": 0.43}, "LDA": {"the residual resistivity, in µΩ·cm": 11.4, "the same from each cell alone, µΩ·cm": [11.5, 11.6, 11.0], "the same from η of 0.2 to 0.6 eV, µΩ·cm": 11.7, "the same for the perfect crystal, which should give zero, µΩ·cm": 0.1, "states at the Fermi level, per eV and atom": 0.41, "the perfect crystal's states there": 0.42}}, "the methods' range, as % of their mean": 9, "the resistivity over the number of defects for each 100 of all the sites, µΩ·cm": {"r²SCAN": 0.49, "PBEsol": 0.45, "LDA": 0.46}, "each element's rough share of the states at the Fermi level within the atoms' spheres, in r²SCAN, %": {"Al": 56, "Ge": 44}, "the relaxed cells, in PBEsol": {"density, g/cm³": 3.8, "the perfect crystal's density, g/cm³": 2.76, "swelling over the perfect crystal with as many sites, % by volume (unsure by 0.5 points or more)": 3.4, "the largest principal strain of any cell against the perfect crystal, at equal volumes, % (unsure by up to 2 points)": 2.2, "rms move of the atoms from their sites, Å": 0.08, "shortest and typical distance from an atom of the first element to the nearest of the second, Å": {"Ge–Ge": [2.8, 2.92], "Ge–Al": [2.74, 2.79], "Al–Al": [2.76, 2.82]}}, "the first cell": {"vectors, Å": [[3.894, -9.91, 10.061], [4.135, -8.043, -12.285], [14.481, 6.181, -0.094]], "atoms, Å": [["Al", 18.59, -3.84, -10.36], ["Al", 18.53, -5.78, -8.34], ["Al", 16.37, -11.88, -4.33], ["Al", 18.42, -9.83, -4.3], ["Al", 16.31, -13.82, -2.29], ["Al", 18.38, -11.8, -2.27], ["Al", 20.47, -9.76, -2.3], ["Al", 12.41, -5.88, -10.34], ["Al", 14.47, -3.87, -10.33], ["Al", 16.59, -1.87, -10.35], ["Al", 10.21, -9.98, -8.3], ["Al", 14.45, -5.86, -8.33], ["Al", 16.49, -3.83, -8.32], ["Al", 10.18, -11.98, -6.27], ["Al", 14.39, -7.87, -6.34], ["Al", 16.43, -5.83, -6.33], ["Al", 18.49, -3.83, -6.32], ["Al", 10.17, -13.9, -4.21], ["Al", 12.27, -11.89, -4.31], ["Al", 14.3, -9.87, -4.31], ["Al", 16.4, -7.88, -4.31], ["Al", 18.5, -5.83, -4.37], ["Al", 10.1, -15.91, -2.22], ["Al", 14.27, -11.86, -2.27], ["Al", 16.31, -11.83, -0.23], ["Al", 20.46, -7.8, -0.25], ["Al", 6.12, -8.0, -10.26], ["Al", 10.4, -3.92, -10.3], ["Al", 6.13, -10.0, -8.28], ["Al", 8.2, -7.97, -8.27], ["Al", 10.32, -5.92, -8.33], ["Al", 12.41, -3.89, -8.3], ["Al", 14.46, -1.88, -8.27], ["Al", 16.56, 0.15, -8.28], ["Al", 6.12, -11.96, -6.28], ["Al", 8.17, -9.97, -6.3], ["Al", 10.26, -7.97, -6.32], ["Al", 14.43, -3.87, -6.3], ["Al", 16.48, -1.84, -6.29], ["Al", 8.17, -11.9, -4.25], ["Al", 12.31, -7.87, -4.31], ["Al", 16.45, -3.85, -4.29], ["Al", 8.1, -13.95, -2.19], ["Al", 12.3, -9.85, -2.24], ["Al", 14.29, -7.87, -2.24], ["Al", 16.41, -5.83, -2.21], ["Al", 8.02, -15.92, -0.19], ["Al", 10.1, -13.89, -0.16], ["Al", 12.26, -11.85, -0.24], ["Al", 14.3, -9.81, -0.18], ["Al", 16.44, -7.91, -0.3], ["Al", 18.47, -5.8, -0.21], ["Al", 14.29, -11.82, 1.78], ["Al", 16.31, -9.8, 1.82], ["Al", 18.42, -7.79, 1.81], ["Al", 4.07, -8.02, -8.23], ["Al", 6.11, -5.98, -8.21], ["Al", 8.29, -3.87, -8.33], ["Al", 6.08, -8.03, -6.28], ["Al", 10.33, -3.89, -6.27], ["Al", 12.4, -1.89, -6.26], ["Al", 14.46, 0.15, -6.25], ["Al", 6.07, -10.01, -4.29], ["Al", 10.23, -5.96, -4.28], ["Al", 14.43, -1.89, -4.29], ["Al", 16.48, 0.18, -4.27], ["Al", 6.04, -12.01, -2.2], ["Al", 10.07, -8.06, -2.16], ["Al", 14.28, -3.91, -2.18], ["Al", 12.27, -7.86, -0.16], ["Al", 8.02, -13.94, 1.88], ["Al", 12.29, -9.84, 1.89], ["Al", 14.29, -7.85, 1.88], ["Al", 18.43, -3.81, 1.84], ["Al", 14.31, -9.82, 3.91], ["Al", 16.33, -7.78, 3.87], ["Al", 4.08, -6.02, -6.2], ["Al", 6.13, -4.0, -6.1], ["Al", 4.04, -8.01, -4.18], ["Al", 8.26, -3.91, -4.2], ["Al", 10.34, -1.9, -4.15], ["Al", 12.44, 0.13, -4.21], ["Al", 14.48, 2.15, -4.18], ["Al", 10.32, -3.86, -2.15], ["Al", 14.48, 0.17, -2.16], ["Al", 5.99, -9.95, -0.09], ["Al", 10.18, -5.93, -0.07], ["Al", 14.36, -1.86, -0.1], ["Al", 8.08, -9.93, 1.89], ["Al", 10.19, -7.94, 1.96], ["Al", 16.39, -1.82, 1.9], ["Al", 8.03, -11.87, 3.97], ["Al", 10.16, -9.91, 3.96], ["Al", 12.21, -7.92, 3.98], ["Al", 14.28, -5.84, 3.94], ["Al", 16.41, -3.82, 3.92], ["Al", 14.27, -7.84, 5.94], ["Al", 16.3, -5.77, 5.92], ["Al", 16.53, 2.13, -6.25], ["Al", 6.18, -1.98, -4.07], ["Al", 8.26, 0.04, -4.09], ["Al", 3.99, -5.95, -2.09], ["Al", 8.26, -1.96, -2.12], ["Al", 14.47, 4.17, -2.08], ["Al", 3.98, -7.96, -0.02], ["Al", 6.08, -5.9, -0.03], ["Al", 8.17, -3.91, -0.08], ["Al", 10.19, -1.89, -0.07], ["Al", 12.39, 0.15, -0.16], ["Al", 14.46, 2.17, -0.06], ["Al", 6.0, -7.95, 1.98], ["Al", 8.14, -5.87, 1.96], ["Al", 10.17, -3.89, 1.95], ["Al", 12.33, -1.93, 1.88], ["Al", 6.0, -9.86, 4.01], ["Al", 10.17, -5.9, 3.99], ["Al", 12.23, -3.88, 3.96], ["Al", 16.41, 0.24, 3.93], ["Al", 5.93, -11.85, 6.02], ["Al", 8.07, -9.89, 5.99], ["Al", 10.15, -7.88, 6.01], ["Al", 12.25, -5.87, 5.95], ["Al", 14.3, -3.82, 5.99], ["Al", 16.36, -1.75, 5.99], ["Al", 12.19, -7.81, 7.98], ["Al", 14.25, -5.79, 7.98], ["Al", 16.28, -3.75, 8.02], ["Al", 1.97, -3.97, -2.06], ["Al", 4.12, -1.96, -2.07], ["Al", 6.21, 0.03, -2.07], ["Al", 10.33, 2.16, -0.07], ["Al", 12.4, 4.18, -0.06], ["Al", 4.03, -5.94, 1.98], ["Al", 6.1, -3.93, 1.99], ["Al", 8.17, -1.93, 1.96], ["Al", 12.38, 2.23, 1.93], ["Al", 6.09, -5.92, 3.98], ["Al", 8.14, -3.92, 3.97], ["Al", 10.27, -1.88, 3.92], ["Al", 12.31, 0.16, 3.97], ["Al", 8.13, -5.86, 6.01], ["Al", 10.22, -3.88, 5.97], ["Al", 12.21, -1.85, 5.98], ["Al", 6.02, -9.9, 8.07], ["Al", 8.11, -7.89, 8.03], ["Al", 10.19, -5.84, 7.97], ["Al", 2.0, -1.95, -0.01], ["Al", 4.1, 0.06, -0.01], ["Al", 6.2, 2.09, -0.02], ["Al", 2.0, -3.97, 2.01], ["Al", 4.03, -1.91, 2.02], ["Al", 6.11, 0.08, 1.98], ["Al", 4.03, -3.95, 3.98], ["Al", 4.01, -5.92, 5.99], ["Al", 3.99, -7.91, 8.07], ["Al", 8.02, -17.93, -2.22], ["Ge", 18.45, -7.78, -6.31], ["Ge", 20.72, -7.75, -4.36], ["Ge", 12.37, -7.91, -8.48], ["Ge", 12.34, -9.94, -6.37], ["Ge", 12.29, -13.88, -2.34], ["Ge", 16.23, -9.91, -2.31], ["Ge", 18.45, -7.76, -2.37], ["Ge", 18.46, -9.85, -0.16], ["Ge", 8.19, -5.97, -10.24], ["Ge", 12.3, -5.92, -6.33], ["Ge", 10.31, -9.93, -4.26], ["Ge", 14.5, -5.89, -4.21], ["Ge", 10.13, -11.93, -2.15], ["Ge", 18.54, -3.94, -2.35], ["Ge", 8.28, -5.81, -6.4], ["Ge", 8.13, -7.91, -4.38], ["Ge", 12.31, -3.9, -4.3], ["Ge", 7.95, -9.88, -2.29], ["Ge", 12.09, -6.06, -2.22], ["Ge", 16.42, -1.81, -2.38], ["Ge", 7.97, -11.94, -0.16], ["Ge", 10.37, -9.86, -0.07], ["Ge", 14.37, -5.95, -0.22], ["Ge", 16.44, -3.7, -0.3], ["Ge", 10.06, -11.96, 1.98], ["Ge", 16.42, -5.89, 1.75], ["Ge", 18.42, -5.76, 3.93], ["Ge", 8.37, -1.92, -6.19], ["Ge", 6.06, -6.04, -4.22], ["Ge", 5.92, -7.91, -2.01], ["Ge", 8.41, -5.84, -2.18], ["Ge", 12.46, -1.8, -2.22], ["Ge", 8.09, -7.87, 0.07], ["Ge", 12.17, -3.87, -0.12], ["Ge", 16.44, 0.14, -0.12], ["Ge", 6.01, -11.95, 1.99], ["Ge", 12.15, -5.97, 1.99], ["Ge", 14.39, -3.8, 2.03], ["Ge", 18.34, -3.75, 6.08], ["Ge", 3.94, -3.92, -4.12], ["Ge", 6.2, -4.01, -2.11], ["Ge", 10.26, 0.1, -2.07], ["Ge", 12.47, 2.2, -2.12], ["Ge", 14.32, 0.23, 1.99], ["Ge", 8.17, -7.92, 3.92], ["Ge", 14.32, -1.87, 4.06], ["Ge", 4.0, -3.89, -0.03], ["Ge", 6.1, -1.93, -0.02], ["Ge", 8.16, 0.13, -0.01], ["Ge", 10.49, 0.14, 1.88], ["Ge", 3.9, -7.91, 3.97], ["Ge", 6.1, -7.83, 6.09]]}, "run_times": ["relaxations with the learned potential PET-MAD, and not DFT, 4 runs (208 atoms): 49 to 132 s each on 4 vCPUs (AMD EPYC).", "PBEsol relaxation, in VASP, 5 runs (208 atoms): 243 to 2,363 s each on 32 vCPUs (AMD EPYC, Intel Xeon).", "r²SCAN single point with optical matrix elements, in VASP, 6 runs (208 atoms): 614 to 1,809 s each on 32 vCPUs (AMD EPYC, Intel Xeon).", "PBEsol single point with optical matrix elements, in VASP, 6 runs (208 atoms): 307 to 702 s each on 32 vCPUs (AMD EPYC, Intel Xeon).", "LDA single point with optical matrix elements, in VASP, 6 runs (208 atoms): 200 to 846 s each on 32 vCPUs (AMD EPYC)."]}